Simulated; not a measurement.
{"title": "Fe dissolved in Ag", "series": ["Fe in elemental metals, on the host's site", "Guests in Ag, on the host's site"], "method": "Plane-wave PAW DFT in our DFT code, in a neutral periodic cell of the ideal crystal, of fixed size, at 0 K, with no zero-point energy or spin–orbit coupling. The learned potential PET-MAD-S 1.6 proposed starting structures, and gives none of the values. r²SCAN relaxed them with quicker settings: a 2×2×2 k-mesh, a smearing of 0.2 eV, coarser grids, larger cores for a host's late metals, and plane waves that fade out around 390 eV. r²SCAN's energies are single points at those structures, on a 6×6×6 mesh (interpolated from a coarser one) with that cutoff at 510 eV and a search for lower electronic and magnetic states, and are extrapolated from a smearing of 0.1 eV to none. PBEsol, RPBE and optB86b-vdW gave single points on the coarse mesh, with spin only where r²SCAN has moments and with those structures stretched to each one's own lattice, and take r²SCAN's correction for the mesh.", "definitions": "A solution energy is that of putting one guest atom in the crystal, and is positive where that costs energy. The guest comes from body-centred cubic Fe, whose atoms' moments, in μB, are 2.6 in r²SCAN, 2.1 in PBEsol, 2.2 in RPBE and 2.1 in optB86b-vdW. A removed host atom joins the host. A relaxation volume is by how much the defect would swell a free crystal, from the cell's pressure. The strain energy is roughly what that swelling would take off the solution energy, and hasn't been taken off. A route's highest saddle includes the making of any vacancy, and so is its activation energy in equilibrium, along its easiest direction. Routes and sites that aren't listed aren't compared, and may be lower.", "known_errors": "These solution energies haven't been checked against measurements. In metals, solutes' activation energies by vacancies were on average 6% off the measured ones, and their differences 74%. That misses our mark for the differences. In tests, a final mesh 1.6 times as dense moved 9 solution energies by 0.03 eV on average (0.9% of their size, and 0.06 eV at most). Cells of twice the size moved 15 solution energies by 0.05 eV on average (1.4% of their size, and 0.19 eV at most). VASP in our DFT code's place moved 9 solution energies by 0.01 eV on average (0.3% of their size, and 0.03 eV at most).", "host": {"name": "Ag", "structure": "face-centred cubic", "space_group": "Fm-3m (225)", "r²SCAN lattice constants, Å": [4.105, 4.105, 4.105], "r²SCAN bulk modulus, GPa": 104, "supercell": "108 sites, at least 12.31 Å from their images"}, "sites": {"on the Ag site": {"solution energy, eV": {"r²SCAN": 1.22, "PBEsol": 1.33, "RPBE": 1.3, "optB86b-vdW": 1.38}, "agreement": "r²SCAN, PBEsol, RPBE and optB86b-vdW put it from 1.22 to 1.38 eV, a spread of 13% of r²SCAN's value.", "in r²SCAN": {"guest's nearest atoms' distances, Å": {"Ag": [2.85, 2.86, 2.86, 2.86, 2.86, 2.86, 2.88, 2.88, 2.88, 2.88, 2.88, 2.88]}, "guest's Bader charge, e": 0.52, "guest's Bader volume, Å³": 13.6, "guest's moment, μB": 3.15, "relaxation volume, Å³": -3.4, "those distances in the perfect crystal, Å": {"Ag": [2.9, 2.9, 2.9, 2.9, 2.9, 2.9, 2.9, 2.9, 2.9, 2.9, 2.9, 2.9]}, "guest's distance from the site, Å": 0.0, "largest move of a host atom, Å": 0.05, "strain energy of the fixed cell, eV": 0.0, "atoms around the guest (x y z from it, Å)": "Ag -0.01 -2.02 -2.02; Ag 0.01 2.02 2.02; Ag -2.03 -0.01 2.02; Ag -2.02 2.02 -0.01; Ag 2.03 -2.02 0.01; Ag 2.03 0.01 -2.02; Ag -2.04 -2.03 0.00; Ag 0.00 -2.03 2.04; Ag -2.04 0.00 -2.03; Ag 0.00 2.04 -2.03; Ag 2.04 0.00 2.03; Ag 2.04 2.03 0.00"}}}, "compared": {"each route's highest saddle over the guest on its lowest site, eV": {"by vacancies": {"r²SCAN": 1.52, "PBEsol": 1.87, "RPBE": 1.29, "optB86b-vdW": 1.72}}}, "run_times": ["r²SCAN relaxation of the perfect supercell, in our DFT code (108 atoms): 87 s on 16 vCPUs (AMD EPYC).", "r²SCAN single points at the full cutoff, on the fine mesh with a search for lower electronic states, and on the coarse mesh, in our DFT code, 2 runs (108 atoms): 41 to 150 s each on one H100.", "single points in PBEsol, RPBE, optB86b-vdW, in our DFT code, 2 runs (108 atoms): 11 to 61 s each on one H100.", "relaxations of a reference crystal or molecule in each functional, in our DFT code, 4 runs (1 to 2 atoms): 8 to 20 s each on 8 vCPUs (AMD EPYC).", "a search for single sites' forms with the learned potential PET-MAD-S 1.6, which only proposes structures (108 atoms): 128 s on 4 vCPUs (Intel Xeon).", "r²SCAN relaxations of one site, in our DFT code (108 atoms): 1,573 s on 8 vCPUs (AMD EPYC 9755)."]}